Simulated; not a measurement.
{"formula": "CrRu2Ir5", "space_group": "Fmm2", "property": "magnetic moments under pressure", "method": {"name": "r²SCAN, from cells of slightly less and more volume with the shape and atoms relaxed, at 0 K", "program": "dft", "known_error": "In our tests of r²SCAN on three strongly magnetic metals, the net moment's fall with pressure was within 12% of the measured one in two of them, but three times too small in YFe₂, and in 29 crystals whose d ln m/d ln V was 1 or more, another meta-GGA found no magnetic order in half, and typically differed by a factor of two in the rest."}, "notes": ["The values leave out spin–orbit coupling.", "The remaining notes are on the crystal's structure and ground state.", "r²SCAN puts the magnetic metals Cr, Fe and Co too low in energy beside many of their compounds, so one that has been made can seem unstable, most of all where that element is among its competing phases.", "r²SCAN can give a metal moments that are too large, or that the real one lacks, and can choose the wrong order."], "values": {"log_moment_slope_with_log_volume": 2.51, "hydrostatic_bulk_modulus_GPa": 328}, "structure": {"cell": {"a": 5.43, "b": 8.661, "c": 9.416}, "sites": [["Cr", "4a", 0, 0, 0], ["Ru", "8c", 0, 0.2503, 0.1666], ["Ir", "4a", 0, 0, 0.5014], ["Ir", "8b", 0.25, 0.25, 0.4174], ["Ir", "8d", 0.2491, 0, 0.7483]], "relaxed_in": "r²SCAN", "starting_structure": "a calculated one from the Alexandria database"}, "ground_state": {"method": "r²SCAN", "program": "dft", "energy_above_hull_meV_per_atom": 33, "magnetic_order": "antiferromagnetic"}, "notes_on_the_results": {"notes": ["With 2% less and more volume (steps of 0.02 in ln V), and the shape and atoms relaxed, in the same magnetic order, the pressure changes by +6.90 and −6.24 GPa, which is a bulk modulus of 328 GPa. Each 1% of volume changes a by 0.34%, b by 0.32% and c by 0.33%.", "The integral of the spin density's size, which is 0.47 μB per atom, changes by −5.06% when squeezed and by +4.96% when stretched, so d ln m/d ln V is 2.51."]}, "run_times": {"this_property": ["r²SCAN relaxation in a fixed cell, 6 runs (16 atoms, 480 k-points, spin-polarised): from 50 s (2 steps) to 3.0 min (3 steps) on 16 vCPUs, summing to 9.9 min."]}}